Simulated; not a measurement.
{"formula": "Ag2Ti4O9", "space_group": "C2/m", "property": "vacancy", "of": {"defect": "O vacancy", "site": ["O", "4i", 0.4813, 0, 0.136], "charge": 0}, "method": {"name": "r²SCAN supercell, relaxed in a fixed cell", "program": "dft", "known_error": "In 25 pure metals the vacancy's energy was 0.3 eV from the measured one on average and up to 1.1 eV off, and O's in twelve oxides 0.8 eV and up to 1.9; no alloy or metallic compound was checked, and of magnetic compounds only two oxides, whose O vacancies were 0.3 and 0.9 eV too high."}, "notes": ["It is in a supercell of 90 atoms that repeats every 10.4 Å.", "In the compound the chemical potential of O is at most its element's, and wherever it is lower, the vacancy costs less by as much.", "Only the neutral defect was calculated, though in a crystal with a gap a charged one may cost less.", "An element's sites are numbered in the order in which the structure lists them.", "The remaining notes are on the crystal's structure and ground state.", "r²SCAN puts Cu's and Ag's filled d levels too high, so such a compound's gap is typically 0.8 to 1.5 eV too narrow, and can close."], "values": {"formation_energy_with_its_atom_put_in_its_element_eV": 3.63, "the_same_with_no_atom_moved_eV": 5.01, "element_as": "O₂ molecules", "change_of_net_moment_muB": 0.0}, "structure": {"cell": {"a": 17.558, "b": 3.721, "c": 12.132, "beta": 110.05}, "sites": [["Ag", "4i", 0.0187, 0, 0.38], ["Ag", "4i", 0.0599, 0, 0.1582], ["Ti", "4i", 0.2564, 0, 0.8363], ["Ti", "4i", 0.3017, 0, 0.6085], ["Ti", "4i", 0.3454, 0, 0.3818], ["Ti", "4i", 0.3854, 0, 0.1441], ["O", "4i", 0.144, 0, 0.8439], ["O", "4i", 0.1873, 0, 0.6333], ["O", "4i", 0.229, 0, 0.421], ["O", "4i", 0.2708, 0, 0.2058], ["O", "4i", 0.3189, 0, 0.9815], ["O", "4i", 0.3437, 0, 0.7662], ["O", "4i", 0.3881, 0, 0.5505], ["O", "4i", 0.4306, 0, 0.3348], ["O", "4i", 0.4813, 0, 0.136]], "relaxed_in": "r²SCAN", "starting_structure": "a calculated one from the Materials Cloud three-dimensional crystals database, as copied in the data set Massive Atomic Diversity"}, "ground_state": {"method": "r²SCAN", "program": "dft", "energy_above_hull_meV_per_atom": 20, "magnetic_order": "none"}, "notes_on_the_results": {"notes": ["Of the sites that DFT relaxed, the cheapest is O9.", "Relaxing moves the nearest atom, Ti, by 0.24 Å outwards. The distances that shorten by 0.4 Å or more, to under 3.6 Å, are 1 Ag–Ag from 3.72 to 2.67 Å, 2 Ag–Ti from 3.54 to 2.88 Å, 2 Ag–Ag from 3.69 to 3.01 Å, 2 Ag–O from 3.57 to 3.00 Å, 2 Ag–O from 4.44 to 3.41 Å and 2 Ag–O from 4.07 to 3.59 Å. Further out, 2 Ag move by 1.0 Å.", "The crystal's gap in r²SCAN is 1.96 eV, and the vacancy leaves 2.0 electrons in it, about 0.5 eV above the valence band.", "A learned potential (PET-OMat) gave DFT its first guesses. It also pushed the atoms around this vacancy to look for other minima, and the lowest that it reached in that way led DFT to the same energy as another starting structure. From the undistorted crystal, DFT reached the same energy. Also relaxed: O8, 0.90 eV higher (its largest move is Ag's 0.82 Å, its shortest new contact is Ag–Ag at 2.69 Å and its highest filled level lies about 0.5 eV above the valence band); O7, 1.37 eV higher (its largest move is Ag's 0.80 Å, its shortest new contact is Ag–Ag at 2.68 Å and its highest filled level lies about 0.3 eV above the valence band); O6, 1.61 eV higher (its largest move is Ag's 0.75 Å, its shortest new contact is Ag–Ag at 2.74 Å and its highest filled level lies about 0.8 eV above the valence band); O1, 1.90 eV higher; O5 from its first guess, 2.26 eV higher; O5 from the undistorted crystal, 2.44 eV higher. Further sites were relaxed only with that potential, which puts O4, O3 and O2 higher, though it can misrank them."]}, "run_times": {"this_property": ["The learned potential PET-OMat, relaxations of a supercell with a vacancy (89 atoms, 9 defect positions): 1.7 min on 16 vCPUs (AMD EPYC).", "r²SCAN relaxation in a fixed cell, 16 runs (9 k-points): from 32 s (89 atoms, 8 steps) to 1.8 min (89 atoms, 7 steps) on 16 vCPUs, summing to 19 min.", "r²SCAN single point, 38 runs: from 13 s (30 atoms, 54 k-points) to 2.0 min (89 atoms, 9 k-points, spin-polarised) on 16 vCPUs, summing to 36 min.", "r²SCAN single point (30 atoms, 27 k-points): 45 s on 4 vCPUs (Intel Xeon).", "Together these used 15 vCPU-hours.", "Its runs, timed or not, include those on the perfect crystal, but not any shared ones behind its element's energy."]}}